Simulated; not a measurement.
{"material": "amorphous SiO₂/largely crystalline HfO₂ with an oxide layer of 75% Nb and 25% Ca", "family": "dipole layers between amorphous silica and largely crystalline hafnia", "design": {"dopant": "Ca", "codopant": "Nb", "share": 75}, "added_cations_1e14_per_cm2": {"Ca": 1.81, "Nb": 5.44}, "method": "Learned potentials made this structure. NEP89 quenched the two films, and PET-MAD relaxed them, and then, with every mass set to 25 u, melted the middle of the stack at 5000 K, held it at 3200 K for 4.5 ps, cooled it to 1400 K in 9 ps and then to 100 K, and relaxed it. r²SCAN at 500 eV (PAW, Γ point, dipole correction) then relaxed it for up to 12 steps, towards 0.12 eV/Å. Atoms tagged 0 stayed where the potentials put them, and those tagged 2 moved as one body. The undoped stacks' and crystalline oxides' values were calculated beforehand in the DFT code, with the same PAW files. A threshold shift is the vacuum step of a blank, which is the same stack with a layer of HfO₂, less this stack's.", "check_against_measurements": "This method missed its check: for six elements, differences between mean shifts were 0.32 V off, where 0.25 was allowed and predicting no change gives 0.44. That supports a large change's direction, and not its size. The other quantities are unchecked. No measured shift was compared for Ca. No measured shift was compared for Nb.", "limits": "There is no silicon channel, gate metal or fixed charge, and the layer was put at the interface by hand. The potentials have no explicit long-range electrostatics. PET-MAD's energies favour large dipoles more than r²SCAN's do, so it probably exaggerates differences between layers. The slab's free faces can set its gap. The melt's height is fixed by an assumed volume for each oxide, which the added thickness mostly repeats.", "note": "This is one small glass. Its step scatters from glass to glass by 0.6 to 1.2 V, depending on the layer, so only the mean of many is a prediction. A state's shares are as the DFT code divides it among the atoms, and another division would give other shares.", "zero_of_the_shifts": "The blank only adds HfO₂ to HfO₂, which should shift nothing, yet its vacuum step lies 0.26 ± 0.05 V from that of the stack with no layer, for an unknown cause. So the zero of these shifts is unsure by about that much, and those from the blank were mostly more negative than the measured ones.", "threshold_shift_of_all_cells_V": {"mean": -0.289, "standard_error": 0.073, "cells": 126, "mean_from_the_stack_with_no_layer": -0.029}, "r2SCAN": {"vacuum_step_hafnia_less_silica_eV": -0.554, "slab_gap_eV": 3.131, "highest_filled_state_shares": {"Si": 0.0, "O": 0.95, "Hf": 0.05, "Nb": 0.0, "Ca": 0.0}, "lowest_empty_state_shares": {"Si": 0.01, "O": 0.31, "Hf": 0.01, "Nb": 0.67, "Ca": 0.01}, "threshold_shift_V": -1.538, "largest_force_left_eV_per_angstrom": 0.944, "dopants": {"Ca": {"effective_coordination_number": 3.59, "oxygen_bond_angstrom": 2.263, "share_of_its_oxygens_on_Si": 0.38, "share_of_its_oxygens_on_Hf": 0.38}, "Nb": {"effective_coordination_number": 4.66, "oxygen_bond_angstrom": 1.921, "share_of_its_oxygens_on_Si": 0.12, "share_of_its_oxygens_on_Hf": 0.58}}, "Si_O_Si_bridges": 46, "oxygens_on_one_Si": 4, "O_O_bonds": 0}, "structure_from_the_learned_potentials": {"cell_angstrom": [10.5, 10.5, 30.0], "elements": "Si O Si Si Si O O O O Si O O Si O O O O O Si O O Si O O Si Si O Si O Si O O O O Si O O Si O Si O O O Si Si O Si Si Si O Si O O O Si O O O O O O O O Si O O O O O Si O O O Hf Hf Hf Hf Hf Hf O Hf O Hf O O O O O Hf Hf O O O O Hf O O O Hf O O O O O Hf O O O O Hf Hf Hf Hf O O O O O O O O Hf O Hf O O O Hf O O O O Hf O O O O Hf O Hf O O Hf O Nb O O O O O Ca Nb O Ca O O O O O O O Nb Nb O O Nb O Nb O", "tags": "1111011000111011111000110010011000100100011110010011110001100100001101111212212111112121222112222111121212112122121122111121122111221122222212221111111111111111111111111", "positions_angstrom": [[9.744, 8.003, 12.015], [9.993, 0.95, 14.554], [6.818, 7.926, 12.123], [2.294, 7.304, 9.727], [8.864, 7.868, 6.601], [10.292, 2.127, 12.269], [1.587, 6.116, 10.578], [5.533, 2.681, 6.938], [7.373, 4.471, 6.298], [2.384, 2.802, 9.154], [7.588, 10.039, 16.339], [9.313, 3.898, 10.519], [5.67, 4.921, 11.974], [10.433, 10.126, 8.829], [4.557, 10.1, 10.688], [9.133, 1.386, 10.053], [9.462, 7.995, 10.4], [3.505, 1.926, 10.022], [8.118, 7.47, 9.656], [9.747, 3.645, 5.649], [7.304, 3.575, 8.742], [9.928, 2.061, 6.029], [6.456, 6.316, 12.462], [0.438, 9.08, 12.373], [4.35, 5.27, 9.058], [6.373, 3.944, 7.448], [2.439, 8.589, 10.696], [0.784, 9.171, 7.817], [3.167, 4.187, 8.939], [1.286, 5.985, 12.216], [1.562, 4.566, 12.791], [6.188, 0.344, 5.919], [8.029, 0.079, 7.765], [1.421, 7.861, 8.502], [10.106, 2.512, 10.73], [2.064, 2.247, 7.69], [4.922, 0.519, 8.272], [6.457, 1.857, 12.058], [10.311, 8.581, 6.68], [8.949, 4.845, 6.431], [3.718, 6.763, 9.137], [2.201, 7.206, 12.881], [8.291, 8.3, 12.7], [8.518, 4.52, 9.282], [4.805, 0.93, 9.82], [1.906, 10.106, 7.134], [2.13, 1.106, 6.557], [9.198, 1.833, 13.452], [5.07, 1.144, 6.772], [5.334, 5.141, 7.789], [4.613, 10.059, 12.304], [5.64, 8.865, 12.714], [6.156, 1.597, 10.459], [7.892, 5.883, 9.851], [7.746, 10.481, 6.159], [3.649, 1.097, 5.973], [9.071, 6.394, 5.926], [5.118, 4.983, 10.472], [6.406, 3.489, 12.208], [9.815, 1.931, 7.658], [0.899, 1.515, 5.558], [3.381, 1.022, 18.964], [9.45, 4.824, 7.988], [9.256, 0.728, 8.597], [8.181, 7.773, 8.086], [7.981, 8.925, 5.719], [4.546, 4.965, 13.146], [7.852, 1.282, 12.639], [8.751, 1.072, 5.442], [2.041, 8.691, 12.264], [6.867, 8.093, 10.499], [1.085, 2.731, 10.092], [1.805, 7.247, 17.13], [6.897, 9.143, 24.129], [5.169, 7.417, 19.251], [8.647, 6.559, 23.03], [5.144, 1.307, 23.028], [3.338, 4.87, 20.461], [5.144, 6.557, 23.031], [1.4, 2.115, 16.954], [6.884, 4.818, 20.478], [5.093, 2.346, 17.303], [10.385, 10.122, 20.405], [6.806, 3.28, 19.109], [1.643, 10.438, 24.499], [10.357, 1.01, 18.956], [10.4, 5.15, 22.551], [10.416, 6.193, 18.909], [10.396, 9.146, 24.13], [1.644, 6.557, 23.035], [10.392, 10.4, 22.546], [10.389, 8.686, 18.949], [3.798, 6.94, 15.17], [3.393, 10.395, 22.544], [10.396, 3.894, 24.132], [6.896, 2.42, 22.74], [1.643, 2.744, 24.555], [5.161, 6.232, 20.949], [8.69, 7.511, 19.235], [1.629, 1.036, 20.854], [8.699, 3.753, 20.615], [8.647, 7.995, 24.557], [4.886, 10.038, 16.235], [5.144, 10.436, 24.5], [6.863, 10.167, 20.347], [10.396, 7.676, 22.74], [1.594, 3.717, 20.61], [8.736, 3.22, 14.148], [8.643, 10.436, 24.504], [3.384, 10.149, 20.4], [8.646, 1.308, 23.029], [3.396, 9.144, 24.128], [1.622, 7.527, 19.172], [1.645, 7.997, 24.558], [5.161, 1.071, 20.847], [8.857, 4.856, 16.261], [6.897, 10.394, 22.544], [3.394, 7.67, 22.742], [5.134, 8.998, 20.561], [8.113, 2.326, 17.058], [5.244, 7.533, 17.168], [8.716, 2.352, 19.092], [10.395, 2.428, 22.737], [3.329, 8.453, 16.608], [2.013, 9.846, 15.907], [6.896, 7.67, 22.741], [8.642, 5.186, 24.501], [1.615, 2.252, 19.099], [6.889, 6.2, 19.049], [1.706, 9.024, 20.618], [5.145, 2.744, 24.554], [3.392, 5.143, 22.548], [10.405, 4.863, 20.441], [8.507, 1.058, 20.759], [6.893, 5.144, 22.546], [3.394, 2.421, 22.74], [5.143, 5.185, 24.504], [3.394, 3.892, 24.131], [8.647, 2.745, 24.557], [1.642, 1.309, 23.026], [8.544, 7.451, 17.107], [5.146, 7.995, 24.555], [6.896, 3.892, 24.129], [1.645, 5.187, 24.511], [7.027, 8.322, 16.659], [6.619, 7.466, 14.886], [8.702, 6.275, 20.904], [8.572, 9.026, 20.636], [1.608, 6.271, 20.888], [10.244, 6.526, 12.436], [0.387, 5.339, 16.925], [6.107, 0.912, 16.55], [3.368, 8.791, 18.648], [3.041, 3.066, 12.802], [5.062, 3.74, 20.689], [3.122, 9.746, 12.891], [6.068, 4.736, 15.575], [3.432, 6.283, 19.066], [6.471, 1.924, 15.068], [6.942, 8.702, 18.722], [3.373, 3.479, 18.899], [7.726, 3.583, 15.73], [1.248, 0.995, 15.506], [2.33, 1.744, 14.314], [6.538, 0.804, 18.685], [5.322, 6.15, 14.643], [10.394, 3.562, 18.716], [5.012, 2.358, 19.217], [5.145, 1.065, 12.744]]}, "structure_after_r2SCAN": {"cell_angstrom": [10.5, 10.5, 30.0], "elements": "Si O Si Si Si O O O O Si O O Si O O O O O Si O O Si O O Si Si O Si O Si O O O O Si O O Si O Si O O O Si Si O Si Si Si O Si O O O Si O O O O O O O O Si O O O O O Si O O O Hf Hf Hf Hf Hf Hf O Hf O Hf O O O O O Hf Hf O O O O Hf O O O Hf O O O O O Hf O O O O Hf Hf Hf Hf O O O O O O O O Hf O Hf O O O Hf O O O O Hf O O O O Hf O Hf O O Hf O Nb O O O O O Ca Nb O Ca O O O O O O O Nb Nb O O Nb O Nb O", "tags": "1111011000111011111000110010011000100100011110010011110001100100001101111212212111112121222112222111121212112122121122111121122111221122222212221111111111111111111111111", "positions_angstrom": [[9.82, 7.826, 12.064], [9.666, 0.828, 14.424], [6.89, 7.939, 12.108], [2.289, 7.282, 9.714], [8.864, 7.868, 6.601], [10.054, 2.297, 12.33], [1.585, 6.08, 10.55], [5.533, 2.681, 6.938], [7.373, 4.471, 6.298], [2.384, 2.802, 9.154], [7.041, 9.821, 16.388], [9.284, 3.95, 10.512], [5.553, 5.099, 12.046], [10.433, 10.126, 8.829], [4.62, 10.057, 10.658], [9.136, 1.396, 10.057], [9.548, 7.8, 10.447], [3.407, 1.826, 9.974], [8.163, 7.468, 9.66], [9.747, 3.645, 5.649], [7.304, 3.575, 8.742], [9.928, 2.061, 6.029], [6.59, 6.326, 12.259], [0.489, 8.938, 12.424], [4.35, 5.27, 9.058], [6.373, 3.944, 7.448], [2.447, 8.575, 10.673], [0.784, 9.171, 7.817], [3.167, 4.187, 8.939], [1.435, 5.851, 12.197], [1.859, 4.434, 12.715], [6.188, 0.344, 5.919], [8.029, 0.079, 7.765], [1.421, 7.861, 8.502], [10.071, 2.561, 10.742], [2.064, 2.247, 7.69], [4.922, 0.519, 8.272], [6.229, 1.954, 12.018], [10.311, 8.581, 6.68], [8.949, 4.845, 6.431], [3.718, 6.763, 9.137], [2.328, 7.116, 12.792], [8.377, 8.164, 12.766], [8.494, 4.548, 9.269], [4.741, 0.92, 9.805], [1.906, 10.106, 7.134], [2.13, 1.106, 6.557], [8.923, 1.859, 13.42], [5.07, 1.144, 6.772], [5.334, 5.141, 7.789], [4.63, 10.027, 12.275], [5.758, 8.939, 12.717], [6.012, 1.74, 10.425], [7.816, 5.901, 9.778], [7.746, 10.481, 6.159], [3.649, 1.097, 5.973], [9.071, 6.394, 5.926], [5.049, 5.015, 10.519], [6.034, 3.536, 12.401], [9.815, 1.931, 7.658], [0.899, 1.515, 5.558], [2.53, 0.696, 19.046], [9.45, 4.824, 7.988], [9.256, 0.728, 8.597], [8.181, 7.773, 8.086], [7.981, 8.925, 5.719], [4.49, 5.351, 13.233], [7.623, 1.342, 12.548], [8.751, 1.072, 5.442], [2.091, 8.605, 12.246], [7.002, 8.228, 10.505], [1.034, 2.747, 10.066], [0.873, 7.181, 17.139], [6.014, 8.799, 24.171], [4.322, 7.074, 19.286], [7.764, 6.214, 23.072], [4.261, 0.963, 23.069], [2.452, 4.559, 20.489], [4.262, 6.212, 23.073], [0.707, 1.649, 17.06], [6.008, 4.48, 20.524], [4.256, 1.866, 17.376], [9.528, 9.812, 20.464], [5.88, 2.986, 19.128], [0.761, 10.094, 24.54], [9.455, 0.657, 18.994], [9.517, 4.806, 22.592], [9.548, 5.888, 18.925], [9.513, 8.801, 24.171], [0.762, 6.213, 23.076], [9.509, 10.055, 22.587], [9.535, 8.36, 19.046], [2.873, 6.57, 15.259], [2.51, 10.05, 22.585], [9.513, 3.549, 24.173], [6.014, 2.076, 22.781], [0.76, 2.399, 24.597], [4.274, 5.916, 20.96], [7.829, 7.182, 19.314], [0.735, 0.692, 20.885], [7.782, 3.407, 20.676], [7.764, 7.65, 24.598], [4.506, 9.53, 16.443], [4.262, 10.091, 24.542], [6.037, 9.831, 20.418], [9.514, 7.332, 22.781], [0.741, 3.397, 20.651], [8.282, 3.053, 14.326], [7.76, 10.092, 24.546], [2.553, 9.807, 20.449], [7.764, 0.964, 23.071], [2.513, 8.799, 24.17], [0.778, 7.217, 19.233], [0.762, 7.653, 24.6], [4.324, 0.735, 20.865], [7.66, 4.701, 16.408], [6.014, 10.049, 22.586], [2.512, 7.325, 22.784], [4.311, 8.658, 20.598], [7.268, 2.03, 17.073], [4.518, 7.01, 17.097], [7.8, 1.983, 19.178], [9.512, 2.083, 22.778], [2.533, 8.111, 16.627], [1.585, 9.586, 15.711], [6.014, 7.326, 22.782], [7.76, 4.841, 24.543], [0.691, 1.927, 19.142], [6.048, 5.892, 19.107], [0.885, 8.686, 20.655], [4.263, 2.399, 24.596], [2.509, 4.798, 22.59], [9.517, 4.506, 20.44], [7.678, 0.71, 20.869], [6.01, 4.8, 22.588], [2.512, 2.076, 22.782], [4.26, 4.84, 24.545], [2.511, 3.548, 24.173], [7.764, 2.4, 24.599], [0.76, 0.965, 23.068], [7.826, 7.233, 17.159], [4.263, 7.65, 24.596], [6.013, 3.547, 24.171], [0.762, 4.842, 24.552], [6.294, 8.185, 16.692], [5.98, 7.235, 15.004], [7.842, 5.925, 20.941], [7.693, 8.675, 20.701], [0.744, 5.939, 20.907], [10.38, 6.371, 12.539], [-1.033, 6.018, 16.601], [5.485, 0.646, 16.673], [2.604, 8.449, 18.677], [3.413, 3.124, 13.594], [4.17, 3.412, 20.781], [3.16, 9.661, 12.88], [5.073, 4.229, 15.584], [2.574, 5.957, 19.044], [5.666, 1.634, 15.12], [6.072, 8.38, 18.719], [2.531, 3.15, 18.942], [6.927, 3.25, 15.702], [0.833, 0.798, 15.46], [1.996, 1.761, 14.528], [5.982, 0.513, 18.769], [4.593, 5.996, 15.144], [9.482, 3.168, 18.828], [4.103, 2.052, 19.305], [4.974, 1.091, 12.683]]}, "run_times": ["melt and quench of 2 cells with the learned potential PET-MAD, 64 runs (169 atoms): 3,051 to 6,367 s each on 4 vCPUs (AMD EPYC).", "r²SCAN relaxation, 128 runs (169 atoms): 98 to 828 s each on 16 vCPUs (AMD EPYC, Intel Xeon).", "HSE06 single point, 3 runs (169 atoms): 492 to 898 s each on 16 vCPUs (AMD EPYC, Intel Xeon)."]}